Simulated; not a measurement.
{"formula": "Cr4O3F9", "space_group": "P1", "property": "electric field gradients and quadrupole couplings", "method": {"name": "r²SCAN+U (U = 1 eV on Cr)", "program": "dft", "known_error": "In our tests on 74 crystals, none a known magnet or with a U, 83 quadrupole couplings lay typically 10% from the measured ones, but small ones can be far off, and in four salts with nearly degenerate d orbitals Fe's Mössbauer splittings were mostly 1.6 to 3 times too large."}, "notes": ["The gradients are for atoms at rest. Vzz is the tensor's principal value of largest size. A coupling is the size of eQVzz/h, for the isotope's tabulated quadrupole moment Q (Stone, IAEA, INDC(NDS)-0833, 2021). A site's number counts its element's sites in the structure's order.", "The gradients are those of the magnetic state, whose order, uneven filling of the orbitals or slight distortion can give a site a gradient or an asymmetry that the structure's symmetry forbids. Where it makes a site's atoms differ, the largest is given. An NQR line leaves out the hyperfine field of that order, which would split it.", "The remaining notes are on the crystal's structure and ground state.", "In our tests on five chlorides and bromides, the gap in r²SCAN with a U was up to 1.5 eV too narrow. We have tested no fluoride, whose gap may be several eV too narrow.", "r²SCAN+U can choose the wrong magnetic order, or give one to a crystal that really has none."], "caution": "Some of these results are doubtful; see the notes after them.", "structure": {"cell": {"a": 4.86, "b": 5.187, "c": 8.553, "alpha": 73.17, "beta": 89.48, "gamma": 62.45}, "sites": [["Cr", "1a", 0, 0, 0], ["Cr", "1a", 0.2131, 0.509, 0.7342], ["Cr", "1a", 0.5196, 0.9968, 0.4984], ["Cr", "1a", 0.7719, 0.519, 0.2398], ["O", "1a", 0.0933, 0.2598, 0.8213], ["O", "1a", 0.9428, 0.7658, 0.1816], ["O", "1a", 0.9575, 0.7583, 0.565], ["F", "1a", 0.0191, 0.2515, 0.1231], ["F", "1a", 0.0733, 0.2557, 0.4341], ["F", "1a", 0.4466, 0.7455, 0.6878], ["F", "1a", 0.4489, 0.7519, 0.0546], ["F", "1a", 0.5005, 0.2601, 0.6214], ["F", "1a", 0.5115, 0.7518, 0.3715], ["F", "1a", 0.5718, 0.2722, 0.9274], ["F", "1a", 0.5745, 0.2591, 0.3079], ["F", "1a", 0.9927, 0.7615, 0.8672]], "relaxed_in": "r²SCAN+U (U = 1 eV on Cr)", "starting_structure": "a calculated one from the Alexandria database"}, "values": {"sites": {"Cr1": {"Vzz_1e21_V_per_m2": -5.19, "asymmetry": 0.62, "isotope": "53Cr", "quadrupole_coupling_size_MHz": 18.8, "highest_NQR_line_MHz": 9.99}, "Cr2": {"Vzz_1e21_V_per_m2": 4.17, "asymmetry": 0.92, "isotope": "53Cr", "quadrupole_coupling_size_MHz": 15.1, "highest_NQR_line_MHz": 8.57}, "Cr3": {"Vzz_1e21_V_per_m2": 2.29, "asymmetry": 0.22, "isotope": "53Cr", "quadrupole_coupling_size_MHz": 8.31, "highest_NQR_line_MHz": 4.19}, "Cr4": {"Vzz_1e21_V_per_m2": 4.41, "asymmetry": 0.63, "isotope": "53Cr", "quadrupole_coupling_size_MHz": 16.0, "highest_NQR_line_MHz": 8.51}, "O1": {"Vzz_1e21_V_per_m2": -4.81, "asymmetry": 0.25, "Vzz_axis": "at 87° to its shortest bond (to Cr)", "isotope": "17O", "quadrupole_coupling_size_MHz": 2.98, "highest_NQR_line_MHz": 0.883}, "O2": {"Vzz_1e21_V_per_m2": -10.0, "asymmetry": 0.84, "Vzz_axis": "at 70° to its shortest bond (to Cr)", "isotope": "17O", "quadrupole_coupling_size_MHz": 6.22, "highest_NQR_line_MHz": 1.69}, "O3": {"Vzz_1e21_V_per_m2": -4.79, "asymmetry": 0.45, "Vzz_axis": "at 76° to its shortest bond (to Cr)", "isotope": "17O", "quadrupole_coupling_size_MHz": 2.96, "highest_NQR_line_MHz": 0.857}, "F1": {"Vzz_1e21_V_per_m2": 13.8, "asymmetry": 0.34}, "F2": {"Vzz_1e21_V_per_m2": 12.4, "asymmetry": 0.34}, "F3": {"Vzz_1e21_V_per_m2": 12.5, "asymmetry": 0.28}, "F4": {"Vzz_1e21_V_per_m2": 13.6, "asymmetry": 0.34}, "F5": {"Vzz_1e21_V_per_m2": 13.4, "asymmetry": 0.37}, "F6": {"Vzz_1e21_V_per_m2": 12.9, "asymmetry": 0.37}, "F7": {"Vzz_1e21_V_per_m2": 14.1, "asymmetry": 0.25}, "F8": {"Vzz_1e21_V_per_m2": 11.8, "asymmetry": 0.22}, "F9": {"Vzz_1e21_V_per_m2": 15.3, "asymmetry": 0.17}}}, "ground_state": {"method": "r²SCAN+U", "program": "dft", "energy_above_hull_meV_per_atom": 86, "magnetic_order": "ferromagnetic", "kind_of_order_is_decided_in_this_method": false}, "notes_on_the_results": {"notes": ["By Löwdin's projections, O1's p orbital along the axis of Vzz holds 1.61 electrons, and the two across it 1.51 each on average; O2's p orbital along the axis of Vzz holds 1.74 electrons, and the two across it 1.46 each on average; O3's p orbital along the axis of Vzz holds 1.64 electrons, and the two across it 1.51 each on average. These counts move charge from anions to cations, so they compare only between sites with like neighbours, and to about 0.03 electron. In our tests such counts followed large changes of a gradient, but not always those of about 10%.", "Where the asymmetry is near 1, Vzz's sign and axis say little.", "The remaining notes are on the crystal's structure and ground state.", "The magnetic order is undecided, since the lowest states are too close to rank with confidence.", "The electrons with a U may settle in several states, and this is the lowest that a search found in this cell."]}, "run_times": {"this_property": ["r²SCAN+U single point with electric field gradients (16 atoms, 224 k-points, spin-polarised): 48 s on 16 vCPUs (AMD EPYC).", "r²SCAN+U single point (16 atoms, 224 k-points, spin-polarised): 66 s on 16 vCPUs (AMD EPYC).", "Together these used 30 vCPU-minutes."]}}